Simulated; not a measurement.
{"formula": "NaBeSb", "space_group": "P6_3/mmc", "property": "core-level binding energy in X-ray photoemission", "of": {"line": "Be 1s"}, "method": {"name": "HSE06 without the valence electrons' spin–orbit coupling, with a core electron taken out of one atom in a supercell of 54 atoms, and the valence electrons relaxed (ΔSCF)", "program": "our DFT code", "known_error": "In our tests without moments, this calculation in HSE06 missed 25 measured lines of B to Ti by 0.45 eV on average, mostly on the low side."}, "notes": ["The hole leaves the supercell charged. Our DFT code adds 0.23 eV for its periodic images, with the electrons' permittivity of 6.7 to 9.4 that it gives in r²SCAN.", "Counted from the valence band's top, an energy tells as much of that top as of the atom's charge, and a spectrum that is counted from the Fermi level would lie higher.", "If the valence band's top is mainly of the p states of Sb, spin–orbit coupling would raise it, and the energy with it, by tenths of an eV.", "The energies are the calculation's own, with no measured line to set their scale. In the supercell, our DFT code's search for a lower state of the electrons was off. Satellites, vibrations and surfaces are left out.", "The remaining notes are on the crystal's structure and ground state.", "The gap in r²SCAN is typically 20 to 30% too narrow, by our tests.", "With spin–orbit coupling a gap in r²SCAN is usually too narrow, so it needn't be nearer the real one than the gap without."], "caution": "The crystal's structure or ground state is in some doubt; see the notes after the results.", "values": {"binding_energy_from_the_valence_band_top_eV": 112.06, "counted_from": "the valence band's top"}, "structure": {"cell": {"a": 4.153, "c": 9.283}, "sites": [["Na", "2a", 0, 0, 0], ["Be", "2c", "1/3", "2/3", 0.25], ["Sb", "2d", "1/3", "2/3", 0.75]], "relaxed_in": "r²SCAN", "starting_structure": "a measured one from the Crystallography Open Database"}, "ground_state": {"method": "r²SCAN", "program": "our DFT code", "energy_above_hull_meV_per_atom": 3, "magnetic_order": "none"}, "notes_on_the_results": {"notes": ["The same calculation in plain r²SCAN gives 112.54 eV. Part of that difference is the core's own, and alike in all of the element's crystals.", "The remaining notes are on the crystal's structure and ground state.", "Only estimates put some other structures of this formula higher, so one may still be lower. They rest partly on a stored DFT result in VASP's r²SCAN+D3, shifted by a fit to the scale of our DFT code's r²SCAN, and partly on a structure that a learned potential relaxed, and DFT didn't."]}, "run_times": {"this_property": ["Our DFT code, HSE06 single point (6 atoms, 108 k-points): 8 s on 16 vCPUs (AMD EPYC).", "Our DFT code, r²SCAN DFPT permittivity and Born charges with their ground state (6 atoms, 196 k-points, 605-point k-mesh for the density and further k-points of its own for the field's response): 60 s on 4 vCPUs (AMD EPYC).", "pydefect, image-charge correction: 2 s on 4 vCPUs (AMD EPYC).", "Our DFT code, HSE06 ΔSCF core-level binding energy from a ground state and a spin-polarised core-hole run (54 atoms, 12 k-points): 26 min on 32 vCPUs (Intel Xeon).", "Our DFT code, r²SCAN single point (6 atoms, 108 k-points): 6 s on 4 vCPUs (AMD EPYC).", "Our DFT code, r²SCAN ΔSCF core-level binding energy from a ground state and a spin-polarised core-hole run (54 atoms, 12 k-points): 95 s on 16 vCPUs (AMD EPYC).", "Together these used 14 vCPU-hours."]}}